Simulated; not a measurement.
{"formula": "NbMoAl6", "space_group": "P4/mmm", "property": "plasma frequency and Fermi velocity", "method": {"name": "r²SCAN", "program": "The DFT code and BoltzTraP2 26.3.1", "known_error": "In our tests on 28 metals, its plasma frequencies missed the measured ones by 13% in the median and were mostly too high, most of all in the magnets Fe and FeSn, at 1.7 and 2.6 times the measured."}, "notes": ["BoltzTraP2 interpolated the bands from 374 irreducible k-points. The sums over the Fermi surface are at 300 K, without spin–orbit coupling. The plasma frequency is Drude's, unscreened. All electrons are taken to have one mean free path λ, which isn't calculated. Correlations that make electrons heavier are left out.", "These are the figures of the magnetic order that is given, and can change much with that order.", "The remaining notes are on the crystal's structure and ground state.", "r²SCAN can give a metal moments that are too large, or that the real one lacks, and can choose the wrong order."], "caution": "The crystal's structure or ground state is in some doubt; see the notes after the results.", "values": {"plasma_frequency_eV": 1.69, "rms_fermi_velocity_1e5_m_per_s": 4.13, "resistivity_times_mean_free_path_1e-16_ohm_m2": 76.5, "lowest_plasma_frequency_eV": 1.48, "highest_plasma_frequency_eV": 2.05, "resistivity_times_mean_free_path_along_best_axis_1e-16_ohm_m2": 57.2, "resistivity_times_mean_free_path_along_worst_axis_1e-16_ohm_m2": 92.0}, "structure": {"cell": {"a": 3.823, "c": 8.415}, "sites": [["Nb", "1a", 0, 0, 0], ["Mo", "1d", 0.5, 0.5, 0.5], ["Al", "1b", 0, 0, 0.5], ["Al", "1c", 0.5, 0.5, 0], ["Al", "4i", 0, 0.5, 0.2546]], "relaxed_in": "r²SCAN", "starting_structure": "a calculated one from the Materials Project"}, "ground_state": {"method": "r²SCAN", "program": "dft", "energy_above_hull_meV_per_atom": 20, "magnetic_order": "antiferromagnetic"}, "notes_on_the_results": {"notes": ["The plasma frequency is 1.48 eV in the ab plane and 2.05 along c, with a root mean square of 1.69. On their own k-mesh, these sums have 0.099 states per eV and atom at the Fermi level.", "The resistivity times λ is 92.0 × 10⁻¹⁶ Ω m² in the ab plane and 57.2 along c, with a harmonic mean of 76.5.", "The remaining notes are on the crystal's structure and ground state.", "In its magnetic order, a distortion strains the crystal by up to 1.7%, which is averaged out in the structure that is given."]}, "run_times": {"this_property": ["r²SCAN single point with band energies, 5 runs (16 atoms, 360 k-points, spin-polarised): from 19 s (bands at 60 k-points) to 31 s (bands at 374 k-points) on 16 vCPUs (AMD EPYC), summing to 2.1 min.", "BoltzTraP2, band interpolation and Boltzmann transport, 3 runs (16 atoms, 12 bands): from 3 s (60 irreducible k-points) to 4 s (374 irreducible k-points) on 4 vCPUs (AMD EPYC), summing to 11 s.", "Together these used 35 vCPU-minutes."]}}